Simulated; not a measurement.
{"formula": "BaY2NiO5", "space_group": "Immm", "property": "magnetic ground state among collinear orders", "method": {"name": "r²SCAN+U (U = 2.4 eV on Ni)", "program": "dft", "known_error": "On oxides and halides with a U in our tests, it told rightly whether a magnet has a net moment or is an antiferromagnet in 158 of 184, missed measured ordered moments by 0.3 μB on average, and gave an order to 10 of 11 that really have none."}, "notes": ["The moments are spins alone, and a site's is that within a sphere whose radius is about 0.4 of its atom's shortest bond.", "A label such as O2 counts that element's sites, in the structure's order.", "A real form can lie above another if it is made at high pressure or temperature. DFT can also misrank two forms, as r²SCAN puts rutile above anatase, and hcp Co above bcc.", "In our tests on oxides of divalent Mn or Ni, the gap in r²SCAN with a U was mostly too narrow, by up to 1.8 eV."], "caution": "Some of these results are doubtful; see the notes after them.", "values": {"magnetic_order": "antiferromagnetic", "kind_of_order_is_decided_in_this_method": true, "net_moment_μB_per_formula_unit": 0.0, "site_moments_μB": {"Ni": [1.61, -1.61], "O2": [0.05, -0.05]}, "list_of_orders": [{"order": "spins opposed in all of the Ni–Ni pairs at 3.77 Å, all at 5.76 Å and half at 6.64 Å", "energy_meV_per_magnetic_atom": -57}, {"order": "the ground state's order (spins opposed in all of the Ni–Ni pairs at 3.77 Å, none at 5.76 Å and half at 6.64 Å)", "energy_meV_per_magnetic_atom": -57}, {"order": "spins opposed in none of the Ni–Ni pairs at 3.77 Å, none at 5.76 Å and all at 6.64 Å", "energy_meV_per_magnetic_atom": -0.7}, {"order": "spins opposed in none of the Ni–Ni pairs at 3.77 Å, all at 5.76 Å and half at 6.64 Å", "energy_meV_per_magnetic_atom": -0.5}, {"order": "parallel spins", "energy_meV_per_magnetic_atom": 0}]}, "structure": {"cell": {"a": 3.772, "b": 5.761, "c": 11.347}, "sites": [["Ba", "2a", 0, 0, 0], ["Y", "4j", 0.5, 0, 0.297], ["Ni", "2c", 0.5, 0.5, 0], ["O", "2d", 0.5, 0, 0.5], ["O", "8l", 0, 0.2404, 0.3507]], "relaxed_in": "r²SCAN+U (U = 2.4 eV on Ni)", "starting_structure": "a measured one from the Crystallography Open Database"}, "ground_state": {"method": "r²SCAN+U", "program": "dft", "energy_above_hull_meV_per_atom": 9}, "notes_on_the_results": {"notes": ["By their coarse meshes of k-points, the list's energies can be several meV off.", "The crystal lies 9 meV per atom above another structure of this formula, one built by analogy with a form of BaY₂CoO₅, in space group Pnma.", "Spins are opposed in all of the Ni–Ni pairs at 3.77 Å. The spins form alternating (101) layers, 3.6 Å apart. The pairs that O bridges at over 140° are Ni–O–Ni at 3.77 Å (180°), all opposed.", "This is the lowest state found from six collinear starts. The list's distances and energies, per Ni, are from rougher runs with fewer k-points, on the structure relaxed from parallel spins. With the full k-points, and relaxed only where that promised a gain, this state lies 57 meV per Ni below parallel spins. The list leaves out the state without moments, which lies at +1718."]}}